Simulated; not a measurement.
{"formula": "Tl2Co3AcF12", "space_group": "R-3", "property": "Bader charges", "method": {"name": "r²SCAN+U (U = 2.3 eV on Co), with Bader's analysis of the density", "program": "our DFT code", "known_error": "In our tests on over 100 crystals, our DFT code's and VASP's mean charges of an element differed by 0.01 e in the median, and by about 0.3 e at most, in perchlorates, where our DFT code's match a calculation with all the electrons."}, "notes": ["A Bader charge is not an oxidation state: in a salt it's usually smaller, and in an alloy it also counts how the atoms share the space.", "Our own script averages the atoms' charges, and gives any maximum of the density on a bond between two like atoms of a non-metal or metalloid to those atoms.", "Electrons between the atoms, as in an electride, count as an atom's unless the density has a maximum there.", "The values leave out spin–orbit coupling.", "The remaining notes are on the crystal's structure and ground state.", "r²SCAN+U can choose the wrong magnetic order, or give one to a crystal that really has none.", "With a U, an order of the d orbitals can distort a crystal far more than it really does."], "caution": "The crystal's structure or ground state is in some doubt; see the notes after the results.", "structure": {"cell": {"a": 7.599, "c": 16.454}, "sites": [["Tl", "6c", 0, 0, 0.3874], ["Co", "9d", 0.5, 0, 0.5], ["Ac", "3a", 0, 0, 0], ["F", "18f", 0.0402, 0.5173, 0.3821], ["F", "18f", 0.0951, 0.5489, 0.8056]], "relaxed_in": "r²SCAN+U (U = 2.3 eV on Co)", "starting_structure": "a calculated one from the Alexandria database"}, "values": {"mean_charges_e": {"Tl": 0.91, "Co": 1.71, "Ac": 2.5, "F": -0.79}, "mean_basin_volumes_Å3": {"Tl": 30.3, "Co": 8.5, "Ac": 19.4, "F": 14.1}}, "ground_state": {"method": "r²SCAN+U", "program": "our DFT code", "energy_above_hull_meV_per_atom": 54, "magnetic_order": "ferromagnetic", "kind_of_order_is_decided_in_this_method": false}, "notes_on_the_results": {"notes": ["The remaining notes are on the crystal's structure and ground state.", "The crystal's structure is within 0.1 Å of space group R-3m.", "The crystal's relaxation began in space group R-3m with 18 atoms in the primitive cell, and didn't keep that symmetry.", "The magnetic order is undecided, since the lowest states are too close to rank with confidence.", "The ground state's Fermi level lies about 0.3 eV above a gap of about 0.4 eV, with 2 electrons between them for every 18 atoms, and about 0.2 eV below a gap of about 2.6 eV, with 1 hole between them for every 18 atoms.", "The crystal comes out as a metal with its U, which suits insulators: a U favours moments, and an order of charges or orbitals that would open a gap can be missed."]}, "run_times": {"this_property": ["Our DFT code, r²SCAN+U single point with Bader charges (18 atoms, 400 k-points, spin-polarised): 2.6 min on 16 vCPUs (Intel Xeon)."]}}